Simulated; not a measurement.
{"formula": "IrPtGa4", "space_group": "I4_1/amd", "property": "plasma frequency and Fermi velocity", "method": {"name": "r²SCAN", "program": "The DFT code and BoltzTraP2 26.3.1", "known_error": "In our tests on 28 metals, its plasma frequencies missed the measured ones by 13% in the median and were mostly too high, most of all in the magnets Fe and FeSn, at 1.7 and 2.6 times the measured."}, "notes": ["BoltzTraP2 interpolated the bands from 9921 irreducible k-points. The sums over the Fermi surface are at 300 K, without spin–orbit coupling. The plasma frequency is Drude's, unscreened. All electrons are taken to have one mean free path λ, which isn't calculated. Correlations that make electrons heavier are left out."], "values": {"plasma_frequency_eV": 6.39, "rms_fermi_velocity_1e5_m_per_s": 8.04, "resistivity_times_mean_free_path_1e-16_ohm_m2": 10.5, "lowest_plasma_frequency_eV": 6.36, "highest_plasma_frequency_eV": 6.4, "resistivity_times_mean_free_path_along_best_axis_1e-16_ohm_m2": 10.1, "resistivity_times_mean_free_path_along_worst_axis_1e-16_ohm_m2": 11.4}, "structure": {"origin_choice": 2, "cell": {"a": 5.909, "c": 11.828}, "sites": [["Ir", "4a", 0, 0.75, 0.125], ["Pt", "4b", 0, 0.25, 0.375], ["Ga", "16f", 0.2431, 0, 0]], "relaxed_in": "r²SCAN", "starting_structure": "a calculated one from the Alexandria database"}, "ground_state": {"method": "r²SCAN", "program": "dft", "energy_above_hull_meV_per_atom": 35, "magnetic_order": "none"}, "notes_on_the_results": {"notes": ["The plasma frequency is 6.40 eV in the ab plane and 6.36 along c, with a root mean square of 6.39. On their own k-mesh, these sums have 0.42 states per eV and atom at the Fermi level.", "The resistivity times λ is 10.1 × 10⁻¹⁶ Ω m² in the ab plane and 11.4 along c, with a harmonic mean of 10.5.", "The remaining notes are on the crystal's structure and ground state.", "The crystal's relaxation began in space group Fddd with 12 atoms in the primitive cell, and ended within 0.03 Å of the higher symmetry of space group I4_1/amd."]}, "run_times": {"this_property": ["r²SCAN single point with band energies, 19 runs (12 atoms, 245 k-points): from 11 s (bands at 79 k-points) to 62 s (bands at 1,418 k-points) on 16 vCPUs (AMD EPYC), summing to 13 min.", "BoltzTraP2, band interpolation and Boltzmann transport, 4 runs (12 atoms, 6 bands): from 12 s (79 irreducible k-points) to 21 s (503 irreducible k-points) on 4 vCPUs (AMD EPYC), summing to 68 s.", "BoltzTraP2, band interpolation and Boltzmann transport, 2 runs (12 atoms, 6 bands): 60 s (3,564 irreducible k-points) and 6.7 min (9,921 irreducible k-points) on 32 vCPUs (AMD EPYC).", "Together these used 7.7 vCPU-hours."]}}